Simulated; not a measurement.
{"formula": "Na2H4TeO6", "space_group": "C2/c", "property": "relaxed structure and formation energy", "method": {"name": "r²SCAN+rVV10", "program": "dft", "known_error": "On layered crystals in our tests, it missed measured formation enthalpies by 0.08 eV per atom and volumes by 1.9% on average. Its competing phases and elements may have used any of our builds. Put on one zero, their energies agreed within 0.13 meV per atom in nine of ten, but about one magnetic run in fifty ended in another state."}, "notes": ["A learned potential took the relaxation's first steps, and DFT finished it. No distortion of lower symmetry was looked for, except any that an order of spins or orbitals brings, so the crystal may be unstable against one.", "The values with spin–orbit coupling rest on a further run, with no atom moved. All the others leave it out.", "The hull is built from a list of measured and predicted phases of these elements, in the same method. Most of those were relaxed by a learned potential and then loosely by DFT, which in a few left the potential's cell as it was.", "The formation energy leaves out zero-point energy, which matters with so much hydrogen.", "A label such as Na1 counts that element's sites, in the structure's order.", "The formation energy is relative to bcc Na, H₂ molecules, trigonal Te and O₂ molecules.", "Our list of phases has no other structure of this formula, so none was compared.", "The gap in r²SCAN+rVV10 is typically 20 to 30% too narrow, by our tests."], "values": {"formation_energy_eV_per_atom": -1.385, "energy_above_hull_meV_per_atom": 0, "cohesive_energy_eV_per_atom": 3.79, "band_gap_eV": 3.7, "gap_is_direct": false, "least_direct_gap_eV": 3.72, "density_g_per_cm3": 3.48, "volume_Å3_per_atom": 10.05, "magnetic_order": "none", "formation_energy_with_spin_orbit_eV_per_atom": -1.379, "band_gap_with_spin_orbit_eV": 3.7, "least_direct_gap_with_spin_orbit_eV": 3.72, "dimensions_of_bonding": 2, "is_polar": false, "nearest_neighbours_Å": {"H–O": 0.99, "Te–O": 1.87, "Na–O": 2.37}, "neighbours": {"Na1 and Na2": "6 O at 2.37 to 2.40 Å", "H1 and H2": "1 O at 0.99 to 1.00 Å, facing 1 O at 1.70 to 1.73 Å (O–H···O 162 to 163°)", "Te": "6 O (2 at 1.87, 2 at 1.97 and 2 at 1.98 Å) [TeO₆ octahedron, angles 84 to 95°]", "O1 and O3": "1 H at 0.99 to 1.00 Å, 1 Te at 1.97 to 1.98 Å and 2 Na at 2.37 to 2.40 Å", "O2": "2 H at 1.70 and 1.73 Å (bonded to other atoms), 1 Te at 1.87 Å and 2 Na at 2.37 and 2.39 Å"}, "shortest_distances_of_other_pairs_Å": {"Na–Na": 3.32}, "lowest_mixture_of_other_formulas": [{"formula": "Na2TeO4", "space_group": "Pbcn", "share_of_atoms": 0.538, "formation_energy_eV_per_atom": -1.603, "structure_is_from": "the Materials Project"}, {"formula": "H2O", "space_group": "R-3", "share_of_atoms": 0.462, "formation_energy_eV_per_atom": -1.067, "structure_is_from": "the Materials Project"}], "energy_above_that_mixture_meV_per_atom": -29}, "structure": {"cell": {"a": 5.781, "b": 10.113, "c": 8.969, "beta": 94.61}, "sites": [["Na", "4e", 0, 0.1374, 0.25], ["Na", "4e", 0, 0.7987, 0.25], ["H", "8f", 0.0555, 0.3474, 0.0263], ["H", "8f", 0.2399, 0.0525, 0.5239], ["Te", "4e", 0, 0.4781, 0.25], ["O", "8f", 0.1202, 0.3321, 0.1308], ["O", "8f", 0.1263, 0.3954, 0.6275], ["O", "8f", 0.202, 0.0345, 0.6286]], "relaxed_in": "r²SCAN+rVV10", "before_relaxation": {"source": "a calculated one from the Open Quantum Materials Database", "space_group": "C2/c", "cell": {"a": 5.765, "b": 10.095, "c": 8.892, "beta": 94.5}, "sites": [["Na", "4e", 0, 0.138, 0.25], ["Na", "4e", 0, 0.7995, 0.25], ["H", "8f", 0.0516, 0.3472, 0.0212], ["H", "8f", 0.2409, 0.0529, 0.5201], ["Te", "4e", 0, 0.4769, 0.25], ["O", "8f", 0.1219, 0.3305, 0.1276], ["O", "8f", 0.1275, 0.3936, 0.6253], ["O", "8f", 0.1989, 0.0341, 0.6271]]}}, "notes_on_the_results": {"notes": ["Through its 6 O, each Na shares edges with 3 Na and 3 Te. Through its 6 O, Te shares edges with 6 Na.", "The strongest bonds, judged by their lengths, form layers, and the shortest contact between those is H–O at 1.70 Å. Between atoms other than H it is O–O at 2.67 Å.", "The relaxed crystal is itself among the listed phases, one from OQMD.", "No moments survive from a start with parallel spins.", "The band gap is indirect, from a point near k = (0.23, 0.99, 0.35) to Γ. The least direct gap lies at Γ. Here k is in the reciprocal axes of the conventional cell."]}, "run_times": {"relaxation_and_ground_state": ["The learned potential PET-MAD, first guess at the structure, which DFT may not use (26 atoms): 15 s on 4 vCPUs (Intel Xeon).", "r²SCAN+rVV10 single point (26 atoms, 40 k-points, spin-polarised): 7 s on 16 vCPUs (AMD EPYC).", "r²SCAN+rVV10 single point (26 atoms, 24 k-points): 6 s on 4 vCPUs (AMD EPYC).", "r²SCAN+rVV10 relaxation, 2 runs (26 atoms): 9 s (40 k-points, 9 steps) and 9 s (180 k-points, 2 steps) on 16 vCPUs (AMD EPYC).", "r²SCAN+rVV10 single point with band energies, 2 runs (26 atoms, 40 k-points): 7 s (bands at 38 k-points) and 9 s (bands at 86 k-points) on 16 vCPUs (AMD EPYC).", "r²SCAN+rVV10+SOC single point with band energies (26 atoms, 24 k-points, bands at 13 k-points): 13 s on 16 vCPUs (Intel Xeon).", "Together these used 16 vCPU-minutes."]}}